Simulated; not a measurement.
{"formula": "La3VO6", "space_group": "Cmc2_1", "property": "lattice thermal conductivity", "of": {"temperature_K": 300}, "method": {"name": "the phonons' Boltzmann equation with three-phonon, four-phonon and isotope scattering but none by spins, and wave-like tunnelling between branches, on forces from r²SCAN+U", "program": "The DFT code, phono3py 4.13 and FourPhonon 1.3, with our own scripts for the force constants", "known_error": "In our test of r²SCAN near 300 K on 44 crystals that are bonded in three dimensions, it lay typically 13% above single crystals' measured values and 50% above polycrystals', and one in ten was off by a factor of 2. None of those was a metal or a magnet, or held hydrogen."}, "notes": ["The crystal is taken as perfectly ordered, and any mixing of its elements on one kind of site, as in a solid solution, would usually lower the conductivity, and greatly if their masses differ widely.", "The conductivity is a mean over directions, for the perfect lattice as it is at 0 K, whether or not that survives to this temperature.", "The force constants were fitted to the forces in 70 randomly displaced supercells, with Born charges found by perturbation theory with PBEsol+U, on the crystal as relaxed in that, with a U of 2.4 eV on V.", "The forces are those of the ferromagnetic state that was calculated, at 0 K. Heat that the spins carry is left out, and so is their scattering of phonons. That scattering would lower the lattice's part, above all where the spins are disordered. In our test at 300 K, MnF₂, MnO and MnTe, and NiO and Fe₂O₃ with a U, came out at 0.7 to 1.4 times their measured conductivities, but Cr₂O₃ at 3.4 times.", "The strongest bonds set the cubic forces' share, which says little of a loosely held atom.", "The carriers' medians are weighted by the heat that each mode carries, and that of the free path needn't be the product of the other two. These medians follow whichever modes still carry the heat, so more scattering can raise them.", "Branches are counted from the lowest at each wavevector.", "The phonons' mesh has 270 wavevectors, and a listed mode's share of the heat is that of all its equivalent wavevectors together. The modes nearest Γ also stand for the longer waves that the mesh misses, so their shares, and those of the lowest frequencies, depend on the mesh.", "Tunnelling between branches is in the conductivity, and is left out of the shares of the heat and of the medians.", "The grains' walls are taken to scatter every phonon. The values by axis within one grain have the bulk crystal's tunnelling.", "An element's sites are numbered in the order in which the structure lists them.", "The heat capacity and the diffusivity too are the vibrations' alone.", "Wavevectors q are in the reciprocal axes of the conventional cell. After ≡ comes the shortest equivalent one.", "The remaining notes are on the crystal's structure and ground state.", "In our tests on oxides, the gap in r²SCAN with a U missed measured ones by 0.5 eV on average, and was about as often too wide as too narrow.", "r²SCAN+U can choose the wrong magnetic order, or give one to a crystal that really has none."], "caution": "The crystal's structure or ground state is in some doubt; see the notes after the results.", "values": {"conductivity_W_per_m_K": 2.7, "conductivity_by_axis_W_per_m_K": {"a": 2.6, "b": 2.1, "c": 3.4}, "isotopically_pure_conductivity_W_per_m_K": 2.7, "conductivity_in_100_nm_grains_W_per_m_K": 2.0, "conductivity_by_axis_within_one_100_nm_grain_W_per_m_K": {"a": 1.9, "b": 1.6, "c": 2.5}, "frequency_below_which_heat_is_carried_in_100_nm_grains_cm-1": {"50%": 55, "90%": 213}, "percent_of_heat_by_the_lowest_three_branches_in_100_nm_grains": 63, "lattice_thermal_diffusivity_mm2_per_s": 1.2, "isochoric_heat_capacity_MJ_per_m3_K": 2.18, "heat_carriers": {"median_free_path_nm": 36, "median_speed_km_per_s": 2.6, "median_lifetime_ps": 11, "percent_of_heat_capacity_that_carries_half_the_heat": 0.48}, "frequency_below_which_heat_is_carried_cm-1": {"50%": 46, "90%": 147}, "percent_of_heat_by_frequency_cm-1": {"0 to 50": 53, "50 to 100": 30, "100 to 150": 7, "150 to 200": 2, "200 to 250": 1, "250 to 300": 2, "over 300": 4}, "percent_of_heat_by_branch": {"1": 18, "2": 34, "3": 22, "4": 5, "5": 2, "6": 1, "7 to 60": 18}, "modes_that_carry_the_most_heat": [{"branch": 3, "at": "q = (0, 0, 1/9)", "equivalent_wavevectors": 2, "frequency_cm-1": 40, "speed_km_per_s": 6.1, "lifetime_ps": 26, "percent_of_heat": 5.8}, {"branch": 3, "at": "q = (1/5, 0, 0)", "equivalent_wavevectors": 2, "frequency_cm-1": 39, "speed_km_per_s": 5.4, "lifetime_ps": 21, "percent_of_heat": 4.2}, {"branch": 2, "at": "q = (1/5, 0, 1/9)", "equivalent_wavevectors": 4, "frequency_cm-1": 30, "speed_km_per_s": 3.0, "lifetime_ps": 38, "percent_of_heat": 4.1}, {"branch": 2, "at": "q = (1/5, 1/3, 0)", "equivalent_wavevectors": 4, "frequency_cm-1": 34, "speed_km_per_s": 2.9, "lifetime_ps": 29, "percent_of_heat": 3.6}, {"branch": 2, "at": "q = (0, 0, 1/9)", "equivalent_wavevectors": 2, "frequency_cm-1": 18, "speed_km_per_s": 2.7, "lifetime_ps": 76, "percent_of_heat": 3.4}, {"branch": 3, "at": "q = (1/5, 0, 1/9)", "equivalent_wavevectors": 4, "frequency_cm-1": 52, "speed_km_per_s": 5.1, "lifetime_ps": 11, "percent_of_heat": 3.3}, {"branch": 2, "at": "q = (0, 1/3, 0)", "equivalent_wavevectors": 2, "frequency_cm-1": 25, "speed_km_per_s": 2.6, "lifetime_ps": 43, "percent_of_heat": 2.9}, {"branch": 3, "at": "q = (0, 1/3, 0)", "equivalent_wavevectors": 2, "frequency_cm-1": 51, "speed_km_per_s": 5.1, "lifetime_ps": 11, "percent_of_heat": 2.8}], "heat_capacity_weighted_anharmonic_linewidth_percent_of_frequency": 2.9, "cubic_forces_at_classical_thermal_displacements_percent_of_harmonic": 17, "four_phonon_percent_of_heat_carrying_phonons_scattering": 7, "tunnelling_percent_of_conductivity": 15}, "structure": {"cell": {"a": 9.417, "b": 11.841, "c": 5.742}, "sites": [["La", "4a", 0, 0.1051, 0], ["La", "8b", 0.1945, 0.3928, 0.0368], ["V", "4a", 0, 0.3074, 0.5739], ["O", "4a", 0, 0.286, 0.2439], ["O", "4a", 0, 0.453, 0.7151], ["O", "8b", 0.1518, 0.2391, 0.7425], ["O", "8b", 0.1593, 0.012, 0.2712]], "relaxed_in": "r²SCAN+U (U = 1 eV on V)", "starting_structure": "a calculated one from the Alexandria database"}, "ground_state": {"method": "r²SCAN+U", "program": "dft", "energy_above_hull_meV_per_atom": 64, "magnetic_order": "ferromagnetic", "kind_of_order_is_decided_in_this_method": false}, "notes_on_the_results": {"notes": ["The conductivity would be 6% higher without four-phonon scattering, and unchanged in the relaxation-time approximation.", "Our own correction for the longest sound waves, which phono3py's mesh samples poorly, gives 16% of the conductivity.", "Tunnelling isn't calculated again for the mean values without four-phonon scattering, with one isotope of each element and in grains, but is held at 0.41 W/(m K).", "By the fitted force constants, the lowest optical mode at Γ is 64 cm⁻¹, with 88% of its kinetic energy on La (72% on La2 and 16% on La1); and the lowest mode of the waves that double the cell, at the zone-boundary point q = (1, 0, 0) ≡ (0, 1, 0), is 43 cm⁻¹, with 81% of its kinetic energy on La (79% on La2) and 11% on O.", "A separate calculation of its harmonic spectrum, by frozen waves, found no imaginary mode at its own wavevectors.", "The remaining notes are on the crystal's structure and ground state.", "The magnetic order is undecided, since the lowest states are too close to rank with confidence.", "The gap depends on the order: in r²SCAN+U and on the same k-points, another state, with opposed spins and no net moment, has a gap that is 0.11 eV wider."]}, "run_times": {"this_property": ["Drawing of randomly displaced supercells: 2 s on 4 vCPUs (Intel Xeon).", "r²SCAN+U single point, 74 runs (spin-polarised): from 39 s (60 atoms, 6 k-points) to 4.1 min (100 atoms, 9 k-points) on 16 vCPUs (AMD EPYC), summing to 2.1 h.", "PBEsol+U single point, 5 runs (20 atoms, spin-polarised): from 14 s (16 k-points, light settings) to 68 s (120 k-points) on 4 vCPUs (AMD EPYC), summing to 2.5 min.", "PBEsol+U search for the lowest filling of the orbitals, 2 runs (20 atoms, 8 k-points, spin-polarised, light settings): 11 to 33 s each on 4 vCPUs (AMD EPYC).", "PBEsol+U relaxation (20 atoms, 32 k-points, spin-polarised, 6 steps): 24 s on 16 vCPUs (AMD EPYC).", "PBEsol+U single point with band energies, 2 runs (20 atoms, 120 k-points, spin-polarised): 25 s (bands at 4 k-points) and 51 s (bands at 56 k-points) on 16 vCPUs (AMD EPYC).", "PBEsol+U DFPT permittivity and Born charges with their ground state (20 atoms, 90 k-points, 144-point k-mesh for the field's response in a reduced basis, spin-polarised): 8.6 min on 16 vCPUs (AMD EPYC).", "phono3py and FourPhonon, phonon Boltzmann transport with three-phonon scattering and randomly sampled four-phonon processes, after a fit of force constants to given forces (20 atoms, 270 three-phonon q-points): 5.5 min on 16 vCPUs (Intel Xeon).", "Together these used 39 vCPU-hours."]}}